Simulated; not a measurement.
{"formula": "Na3P3O6N3H3·H2O", "space_group": "C2", "property": "band gap", "method": {"name": "HSE06, without phonons or spin–orbit coupling, but for the values that name the coupling", "program": "dft"}, "notes": ["Coordinates of k are in the reciprocal axes of the conventional cell."], "structure": {"cell": {"a": 9.814, "b": 12.214, "c": 7.627, "beta": 104.12}, "sites": [["Na", "2a", 0, 0, 0], ["Na", "2a", 0, 0.3001, 0], ["Na", "4c", 0.12, 0.1569, 0.3839], ["Na", "4c", 0.2244, 0.4468, 0.4306], ["P", "4c", 0.1386, 0.5338, 0.8076], ["P", "4c", 0.1451, 0.7758, 0.8291], ["P", "4c", 0.2293, 0.1463, 0.8431], ["O", "2b", 0, 0.3017, 0.5], ["O", "2b", 0, 0.9911, 0.5], ["O", "4c", 0.0186, 0.4523, 0.7657], ["O", "4c", 0.032, 0.8619, 0.792], ["O", "4c", 0.0787, 0.1488, 0.8541], ["O", "4c", 0.224, 0.2937, 0.2368], ["O", "4c", 0.2355, 0.6353, 0.3368], ["O", "4c", 0.2363, 0.0143, 0.2687], ["N", "4c", 0.0708, 0.6575, 0.7418], ["N", "4c", 0.192, 0.7593, 0.0551], ["N", "4c", 0.1916, 0.5385, 0.0345], ["H", "4c", 0.0101, 0.9427, 0.6059], ["H", "4c", 0.0226, 0.3506, 0.6052], ["H", "4c", 0.0368, 0.6585, 0.2972], ["H", "4c", 0.1246, 0.7958, 0.1207], ["H", "4c", 0.1168, 0.507, 0.0929]], "relaxed_in": "r²SCAN", "starting_structure": "a measured one from the Crystallography Open Database"}, "values": {"band_gap_eV": 6.57, "gap_type": "indirect", "valence_top_at": "zone-boundary point k = (0, 0, 0.5)", "conduction_bottom_at": "Γ", "least_direct_gap_eV": 6.69, "least_direct_gap_at": "Γ", "band_gap_with_spin_orbit_eV": 6.57}, "ground_state": {"method": "r²SCAN", "program": "dft", "energy_above_hull_meV_per_atom": 27, "band_gap_eV": 5.51, "magnetic_order": "none"}, "notes_on_the_results": {"notes": ["Spin–orbit coupling doesn't change the gap in r²SCAN on this structure, and so is taken not to change HSE06's."], "on_the_method": {"known_error": "In our tests on 19 crystals other than halides to which it gave over 6 eV, HSE06 missed the measured gap, mostly an edge of absorption, by 0.65 eV on average, and was usually too narrow."}}, "run_times": {"this_property": ["HSE06 single point with band energies (42 atoms, 12 k-points, bands at 3 k-points): 48 s on 16 vCPUs (AMD EPYC).", "r²SCAN+SOC single point with band energies (42 atoms, 3×3×3 k-mesh, with a search for the band edges over many further k-points): 1.9 min on 16 vCPUs (AMD EPYC).", "Together these used 43 vCPU-minutes.", "Of these, the runs added for a study of the band edges with spin–orbit coupling (methods run: r²SCAN+SOC) used 30 vCPU-minutes.", "A calculation may also rest on runs that weren't added for it."]}}